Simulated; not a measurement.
{"formula": "CuTiPSe5", "space_group": "P-1", "property": "point defect", "of": {"defect": "Br on Se's site", "site": ["Se", "2i", 0.0616, 0.2289, 0.529]}, "method": {"name": "HSE06 supercell at one k-point, with the atoms held where r²SCAN+rVV10 left them after a search in PBEsol, and corrected for its size", "program": "VASP 6.6.1, with our DFT code for the band gap and the permittivities, and pydefect 0.10.1 for the correction"}, "notes": ["Only the nearest neighbours are listed, so longer bonds may be left out.", "The remaining notes are on the crystal's structure and ground state.", "r²SCAN+rVV10 puts Cu's and Ag's filled d levels too high, so such a compound's gap is typically 0.6 to 1.1 eV too narrow, and can close."], "caution": "Some of these results are doubtful; see the notes after them.", "structure": {"cell": {"a": 7.29, "b": 7.202, "c": 15.276, "alpha": 78.32, "beta": 89.96, "gamma": 76.75}, "sites": [["Cu", "2i", 0.0355, 0.3471, 0.3714], ["Cu", "2i", 0.447, 0.732, 0.8628], ["Ti", "2i", 0.2256, 0.4997, 0.4998], ["Ti", "2i", 0.2727, 0.5028, 0.9999], ["P", "2i", 0.0649, 0.2148, 0.1554], ["P", "2i", 0.4636, 0.6578, 0.6478], ["Se", "2i", 0.0088, 0.4596, 0.8848], ["Se", "2i", 0.0616, 0.2289, 0.529], ["Se", "2i", 0.0925, 0.0806, 0.2943], ["Se", "2i", 0.1534, 0.8667, 0.9257], ["Se", "2i", 0.2516, 0.5549, 0.3283], ["Se", "2i", 0.275, 0.4438, 0.6717], ["Se", "2i", 0.3191, 0.1395, 0.0716], ["Se", "2i", 0.4122, 0.8996, 0.7113], ["Se", "2i", 0.4393, 0.7597, 0.4997], ["Se", "2i", 0.4754, 0.612, 0.1003]], "relaxed_in": "r²SCAN+rVV10", "starting_structure": "a guess, made by putting other elements into another crystal's structure, and relaxing or resizing it with learned potentials"}, "values": {"host_band_gap_eV": 0.93, "stable_charges": [1, 0], "transition_levels": [{"charges": "+1/0", "above_valence_band_eV": 0.15, "below_conduction_band_eV": 0.78}]}, "ground_state": {"method": "r²SCAN+rVV10", "program": "our DFT code", "energy_above_hull_meV_per_atom": 0, "magnetic_order": "none"}, "notes_on_the_results": {"notes": ["Charges from +1 to −1 were calculated, in a supercell of 96 atoms whose images lie 11.4 Å apart. There, at one mean-value k-point, away from Γ, VASP relaxed twelve defect structures with PBEsol, and then, with r²SCAN+rVV10, the best at each charge that the defect held. A relaxation stops, often at its first step in the second functional, once it is predicted to gain under 4 meV more in the first or 8 meV in the second, and that gain is counted. One that runs out of steps may have up to 50 meV left. The size correction (after Kumagai and Oba) uses a static permittivity of 6.7 to 19.0 by axis, from our DFT code's perturbation theory with r²SCAN. That functional gives this crystal a direct gap of only 0.40 eV, so the permittivity is a rough one, from a coarse k-mesh that avoids the points of high symmetry. Of three sites it is on the one that is lowest at a charge of +1, by 0.01 and 0.28 eV in PBEsol. Its other charges were started only there, and on another site its levels may differ. Of the ten sites that Se has, only three were calculated.", "VASP then ran HSE06 on three of the defect's structures and on the perfect cell, with the atoms held. Those are the states that were stable in r²SCAN or might become so, and the hybrid hasn't tested any other charge. The valence-band top is the perfect cell's highest level, moved by r²SCAN's step from its k-point to the true top, and the gap of 0.9 eV is HSE06's by our DFT code.", "As the Fermi level rises through the gap, the defect's charge goes from +1 to 0. (+1/0) lies 0.15 eV above the valence-band top and 0.78 eV below the conduction-band bottom. No negative state was found to be stable in the gap.", "Counting from the valence-band top, the study from r²SCAN+rVV10's energies, in the same gap, has (+1/0) at 0.27 eV.", "At a charge of +1, it has 1 Cu at 2.45 Å and 2 Ti at 2.63 Å, where Se had 1 Cu at 2.38 Å and 2 Ti at 2.48 Å. At a charge of 0, with one unpaired electron and 82% of the atoms' spin on two Ti, it has 1 Cu at 2.48 Å and 2 Ti at 2.60 Å, where Se had 1 Cu at 2.38 Å and 2 Ti at 2.48 Å.", "Not every starting structure settled in the search for a distortion that traps an electron at a charge of +1, so a lower state at a charge of 0 may have been missed."], "on_the_method": {"known_error": "Twenty donors' levels were 0.13 eV from measured ones on average, but the eight deeper than 0.1 eV were 0.3 off and the worst 1.2."}}, "run_times": {"this_property": ["Our DFT code, r²SCAN single point, 2 runs (32 atoms): 12 s (16 k-points) and 31 s (60 k-points) on 16 vCPUs (AMD EPYC).", "Our DFT code, r²SCAN single point with band energies, 3 runs (32 atoms): from 21 s (24 k-points, bands at 4 k-points) to 87 s (36 k-points, bands at 134 k-points) on 16 vCPUs, summing to 2.4 min.", "Our DFT code, HSE06 single point with band energies (32 atoms, 12 k-points, bands at 2 k-points): 5.8 min on 32 vCPUs (Intel Xeon).", "Our DFT code, HSE06 single point (32 atoms, 12 k-points): 4.2 min on 32 vCPUs (Intel Xeon).", "Our DFT code, r²SCAN DFPT permittivity and Born charges with their ground state (32 atoms, 12 k-points): 32 min on 16 vCPUs (AMD EPYC).", "Our DFT code, r²SCAN DFPT Γ-point phonons with their ground state (32 atoms, 12 k-points): 2.6 min on 16 vCPUs (AMD EPYC).", "pydefect, finite-size charge corrections, 20 runs: 2 to 5 s each on 4 vCPUs, summing to 50 s.", "Its runs, timed or not, include those on the perfect crystal, and the semilocal search for the defect's structures."]}}